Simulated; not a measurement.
{"formula": "SrNiF6", "space_group": "R-3m", "property": "orbital make-up of the electronic states", "method": {"name": "r²SCAN+U (U = 2.4 eV on Ni), with Löwdin's projections of the states", "program": "our DFT code", "known_error": "In our tests on eleven compounds of Cr to Ni, VASP's U, which acts on other orbitals than our DFT code's, gave the d states 1 to 9 points more of the valence edge, in one made the lowest empty state another band's, and moved the d states' centre up by up to 0.4 eV and the anion's p down by up to 0.6 in the five where those were compared, while another choice of orbitals often changes a share by 10 to 60% of itself."}, "notes": ["Our DFT code projects the states on free atoms' orbitals, made orthogonal by Löwdin's method, and our own script averages over energy, so counts and shares are approximate.", "A shell's centre is the mean energy of the middle 80% of its filled states, over all its element's atoms, and its marks are the means around their 10% and 90% points. Its count includes its share of the bonds, so a formally empty shell has one too.", "What a shell has below the lowest energy that is counted, as in the 2s bands of N, O and F, is left out, so its count can be short.", "Energies are from the valence-band top, and states are counted down to −12 eV. A shell may have gaps between its marks, so its centre is a mean and needn't be a level. Weight in a distant band can pull a mark far out, and the centre too.", "The U lowers the filled states of the shell that it acts on and raises the empty ones, so these figures depend on its size.", "The shares of the highest filled and the lowest empty state are means over any states that are degenerate with them. Those within 0.3 eV can differ, since a flatter band nearby can outweigh that state.", "The rest of the states lies in shells that aren't named, such as most elements' outer s, or in no orbital, as between the atoms. Most metals' empty p shells aren't projected on, so their neighbours' counts and shares take in part of that weight.", "The empty d shell of Sr is projected on for the shares, and not for the counts.", "The d shell of Sr is wide enough to take in part of the neighbours' states, so its weight in the filled states can be too high.", "The remaining notes are on the crystal's structure and ground state.", "In a compound of low-spin Fe, Co or Ni without moments, the gap in r²SCAN+U can be too wide as well as too narrow."], "values": {"filled_shells": {"Ni 3d": {"electrons_per_atom": 7.7, "centre_eV": -3.8, "lower_mark_eV": -4.9, "upper_mark_eV": -0.8}, "F 2p": {"electrons_per_atom": 5.6, "centre_eV": -1.95, "lower_mark_eV": -4.6, "upper_mark_eV": -0.5}}, "shares_within_0.3_eV_of_the_valence_band_top_percent": {"F 2p": 90, "Ni 3d": 9}, "shares_within_0.3_eV_of_the_conduction_band_bottom_percent": {"Ni 3d": 54, "F 2p": 42, "Sr 4d": 1, "the rest": 3}, "shares_of_the_highest_filled_state_percent": {"F 2p": 100}, "shares_of_the_lowest_empty_state_percent": {"Ni 3d": 56, "F 2p": 38, "Sr 4d": 3, "the rest": 3}}, "structure": {"cell": {"a": 7.105, "c": 6.626}, "sites": [["Sr", "3a", 0, 0, 0], ["Ni", "3b", 0, 0, 0.5], ["F", "18h", 0.115, 0.885, 0.6614]], "relaxed_in": "r²SCAN+U (U = 2.4 eV on Ni)", "starting_structure": "a measured one from the Crystallography Open Database"}, "ground_state": {"method": "r²SCAN+U", "program": "our DFT code", "energy_above_hull_meV_per_atom": 0, "magnetic_order": "none"}, "run_times": {"this_property": ["Our DFT code, r²SCAN+U single point with density of states, 2 runs (8 atoms, 6×6×6 k-mesh, 12×12×12 k-mesh for the density of states): 5 to 6 s each on 16 vCPUs (AMD EPYC).", "Of these, the runs added for the analysis of the shells used 80 vCPU-seconds.", "Of these, the runs added for the analysis of the band edges used 96 vCPU-seconds."]}}